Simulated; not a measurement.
{"film": "amorphous In–Ga–Zn oxide (In:Ga:Zn = 1:1:4)", "defect": "an oxygen vacancy", "method": "Plane-wave PAW DFT in VASP 6.6.1, with the potentials In_d, Ga_d_GW, Zn, O and H, at 450 eV, in a periodic amorphous cell of about 72 metal atoms, made self-consistent at the one k-point (¼, ¼, ¼). Each run begins with a rough one in PBEsol, which in a charged cell gives a BRMIX warning, as it starts from neutral atoms. Every run is a single point at a structure that r²SCAN relaxed in our DFT code, in a cell that a learned potential had quenched. A defect's structure is a minimum from a search about one site. It needn't be the lowest there, nor its charge the stable one. The cell has one defect for about 100 O, and a uniform background cancels any charge. Its O are matched to the perfect film's by the least movement, which also names any vacant site, and a distance from the defect is from the nearest of that site and its H. r²SCAN and LAK are meta-GGAs, and HSE06 is a screened hybrid. A quadrupole coupling, as NMR sees it, is C_Q = eQV_zz/h, where V_zz is the largest principal value in size of the electric field gradient at the nucleus, with the atoms at rest and no spin. η is that tensor's asymmetry, from 0 to 1, and near 1 the sign of C_Q means little. Q is 2.85783 for ²H, −25.58 for ¹⁷O, 772 for ¹¹⁵In, 107 for ⁷¹Ga and 122 for ⁶⁷Zn, in mb (Pyykkö, Mol. Phys. 116, 1328, 2018), the last good to 8%. The cores are frozen, so their polarisation is left out. The atoms described are any H, any hydroxyl's O, the nearest metal to any H on metal and, where electrons are trapped, the nearby metal or pair of metals whose spheres gain most s electrons in r²SCAN. Beside an H, those must also match the metals that hold the electrons in our DFT code. If that leaves no O or no metal, the most changed one is added, which is that within 4 Å whose 1s level the defect moves most, up or down. In, Ga and Zn count as bonded to O within 2.65, 2.35 and 2.5 Å, and to H within 2.45, 2.2 and 2.25, and H to O within 1.3.", "film's_making": "The film is modelled by 6 cubic, periodic and stoichiometric cells of 156 atoms, with no surface and no hydrogen of their own. A learned potential cooled each from a melt, at 10 K/ps from 1,900 to 700 K, at no pressure. 2 more of this film's cells were dropped for beginning to crystallise. r²SCAN relaxed the cells to zero pressure, though a cube keeps a shear stress of about 1 GPa, and aged them: it put a vacancy (neutral, and +2) or a proton at each O, or a hydride beside each metal atom, relaxed, undid that and relaxed again, and kept any form that was over 0.04 eV lower with no O–O or metal–metal bond. A wider search can still find lower ones. A sputtered or ALD film isn't made so, and its structure may differ.", "known_errors": "Against PySCF's r²SCAN with all electrons in 11 small molecules, the gradients at In, Ga and Zn were on average 10 to 12% too small with the usual potentials, and 2 to 4% with semicore ones, which free the next s and p shells. With either they were about 4% too small at O, and 3% too large at H. In four cells of amorphous InGaZnO₄, semicore potentials raised In's by 10%, Ga's by 9% and Zn's by 4%. No value here is corrected for that. In five defects' cells with the usual potentials, a cutoff of 600 eV or four k-points moved an element's in r²SCAN by under 1% on average. No larger cell was tried, and no second code has repeated a film.", "lab_check": "Against seven measured couplings of Zn, Ga and O in crystalline oxides and hydroxides, r²SCAN's median miss was 20%, which misses our bar of 15%, LAK's 20% and HSE06's 18%. r²SCAN's were 20 to 26% too small at three Ga, 43% at the one Zn, and up to 17% too large at three O. With semicore potentials, which we tried afterwards, its median miss was 18%. We found none at In or H, or in a film.", "series": "Quadrupole couplings: oxygen vacancies in amorphous In–Ga–Zn oxide (In:Ga:Zn = 1:1:4)", "cell": {"name": "cell 2, site 146", "atoms_with_no_defect": "In12 Ga12 Zn48 O84", "side_Å": 12.43, "film's_density_g/cm³": 5.7}, "charge": "+2", "metals_about_the_vacant_site_in_the_perfect_film": "InGaZn", "atoms_within_4_Å_of_the_defect_or_described_below,_by_their_numbers_in_this_cell,_xyz_in_Å": "the vacant site: 0.00 0.00 0.00; In 5: 1.73 -1.32 -0.72; O 122: 0.93 0.08 -2.11; Zn 33: 0.35 1.83 -1.61; O 127: -2.07 0.39 1.73; Ga 20: -0.50 1.15 2.44; O 128: 1.15 0.36 2.47; O 130: -1.62 1.77 -1.36; O 123: 1.36 -2.24 1.22; O 136: -0.85 2.68 1.49; O 141: 1.42 2.92 -0.34; O 117: 3.30 0.07 -0.36; O 109: -1.50 -2.94 0.56; In 9: -2.40 -1.65 1.84; In 10: -2.80 2.03 0.55; Zn 54: 0.96 -1.56 2.99; Zn 24: 3.04 1.90 0.18; O 115: 1.05 -2.86 -1.97; In 11: -2.34 0.48 -2.88; Zn 49: -0.75 -2.86 -2.46; O 72: -0.98 -1.66 3.37; Ga 16: 0.20 3.92 0.69", "about_this_form": ["The perfect film here is a lower form of the cell, to which the search for this defect led."], "nuclei": [{"nucleus": "¹⁷O of atom 122", "is": "the most changed O within 4 Å", "neighbours_(and_how_many_O_each_metal_has)": "Ga at 1.89 Å (4 O), Zn at 1.91 Å (4 O), In at 2.13 Å (5 O)", "from_the_defect_Å": 2.3, "in_the_perfect_film": "Ga at 1.83 Å (4 O), Zn at 1.92 Å (4 O), In at 2.28 Å (6 O)", "moved_from_there_Å": 0.55, "in_the_perfect_film_in_r²SCAN": {"C_Q_MHz": 4.02, "η": 0.53}, "C_Q_MHz": {"r²SCAN": 5.18, "LAK": 4.8, "HSE06": 5.42}, "η": {"r²SCAN": 0.66, "LAK": 0.69, "HSE06": 0.67}}, {"nucleus": "¹¹⁵In of atom 5", "is": "the most changed metal within 4 Å", "neighbours": "O at 2.10, 2.13, 2.13, 2.17 and 2.19 Å; nearest metal Ga at 2.98 Å", "from_the_defect_Å": 2.29, "in_the_perfect_film": "O at 2.08, 2.13, 2.17, 2.26, 2.28 and 2.29 Å; nearest metal Ga at 3.04 Å", "moved_from_there_Å": 0.22, "in_the_perfect_film_in_r²SCAN": {"C_Q_MHz": -129, "η": 0.88}, "C_Q_MHz": {"r²SCAN": 312, "LAK": 307, "HSE06": 329}, "η": {"r²SCAN": 0.12, "LAK": 0.13, "HSE06": 0.12}}], "other_atoms_within_4_Å": {"columns": "the atom (and its neighbours), its distance from the defect in Å, C_Q in MHz in the perfect film in r²SCAN, the same here in r²SCAN, LAK and HSE06, and η here in r²SCAN", "rows": ["Zn 33 (4 O) 2.47 -16.3 17.7 17.9 18.0 0.62", "O 127 (In2GaZn) 2.72 1.87 2.78 2.45 3.00 0.61", "Ga 20 (4 O) 2.74 21.3 -19.8 -19.7 -20.7 0.61", "O 128 (Ga2Zn) 2.75 -4.72 -4.49 -4.35 -4.58 0.14", "O 130 (In2Zn2) 2.76 3.13 2.89 2.63 3.08 0.82", "O 123 (InGaZn2) 2.89 1.77 2.86 2.79 2.98 0.94", "O 136 (InGa2) 3.18 4.02 4.62 4.27 4.85 0.71", "O 141 (GaZn3) 3.26 -2.50 -2.29 -2.20 -2.39 0.08", "O 117 (InZn3) 3.32 -1.67 1.92 -1.79 2.02 0.99", "O 109 (InZn2) 3.35 4.35 3.69 3.21 3.96 0.90", "In 9 (4 O) 3.45 329 285 280 303 0.35", "In 10 (6 O) 3.50 102 105 105 112 0.41", "Zn 54 (4 O, was 5 O) 3.51 9.3 9.6 10.0 9.8 0.24", "Zn 24 (4 O) 3.59 25.9 24.8 25.3 25.2 0.42", "O 115 (InZn3) 3.63 2.74 2.94 2.85 3.04 0.36", "In 11 (5 O) 3.74 -130 -150 -146 -158 0.68", "Zn 49 (3 O) 3.84 53.0 52.7 53.8 53.3 0.32", "O 72 (InZn3) 3.89 -2.30 -2.64 -2.51 -2.79 0.68", "Ga 16 (4 O) 3.98 8.3 9.6 9.6 10.0 0.60"]}, "run_times": ["r²SCAN ground state, with core levels and field gradients, in VASP, 2 runs (155 to 156 atoms): 502 to 556 s each on 16 vCPUs (AMD EPYC).", "LAK ground state, with core levels and field gradients, in VASP (155 atoms): 670 s on 16 vCPUs (Intel Xeon).", "HSE06 ground state, with core levels and field gradients, in VASP (155 atoms): 2,376 s on 16 vCPUs (Intel Xeon)."]}